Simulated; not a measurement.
{"formula": "UPu6O12", "space_group": "R-3", "property": "relaxed structure and formation energy", "method": {"name": "r²SCAN", "program": "dft", "known_error": "On compounds of Pa to Cm in our tests, with or without rVV10, it missed over 50 measured formation enthalpies by 0.07 to 0.08 eV per atom and 147 volumes by 2.2% on average."}, "notes": ["A learned potential took the relaxation's first steps, and DFT finished it. No distortion of lower symmetry was looked for, except any that an order of spins or orbitals brings, so the crystal may be unstable against one.", "The values with spin–orbit coupling rest on a further run, with no atom moved and the spins started along c. All the others leave it out. With Pa to Cm we haven't tested the coupling's effect on the formation energy against measurement, and it can differ much between functionals and between programs.", "The hull is built from a list of measured and predicted phases of these elements, in the same method. Most of those were relaxed by a learned potential and then loosely by DFT, which in a few left the potential's cell as it was.", "In our tests the cohesive energies of Th to Cm missed by up to 1 eV per atom.", "The density takes Pu's mass number as 244.", "The states at the Fermi level are averaged over about 0.1 eV.", "A label such as O1 counts that element's sites, in the structure's order.", "Our list of phases has no other structure of this formula, so none was compared.", "A partly filled 5f shell has several states in r²SCAN, and a calculation can end in one that is up to 0.1 eV per atom above the lowest, with another gap and another ranking of the magnetic orders.", "The moments on uranium and plutonium are the spins alone, without the orbital moment, which opposes the spin and is usually as large or larger. The real moments on uranium and plutonium, and their order, may be quite different, or they may vanish. With five 5f electrons plutonium's real moment is about 1 μB at most, and with six it is zero, so a larger spin here doesn't mean a larger real moment.", "Uranium and plutonium have no stable isotopes, so this crystal is radioactive.", "r²SCAN can give a metal moments that are too large, or that the real one lacks, and can choose the wrong order."], "caution": "Some of these results are doubtful; see the notes after them.", "structure": {"cell": {"a": 10.202, "c": 9.634}, "sites": [["U", "3a", 0, 0, 0], ["Pu", "18f", 0.0456, 0.2538, 0.6509], ["O", "18f", 0.0348, 0.2251, 0.4019], ["O", "18f", 0.0396, 0.2031, 0.891]], "relaxed_in": "r²SCAN", "before_relaxation": {"source": "a calculated one from the Alexandria database", "space_group": "R-3", "cell": {"a": 10.167, "c": 9.545}, "sites": [["U", "3a", 0, 0, 0], ["Pu", "18f", 0.0444, 0.2528, 0.6515], ["O", "18f", 0.0344, 0.2233, 0.4], ["O", "18f", 0.041, 0.2063, 0.8925]]}}, "values": {"formation_energy_eV_per_atom": -3.571, "energy_above_hull_meV_per_atom": 0, "cohesive_energy_eV_per_atom": 6.68, "band_gap_eV": 0.0, "states_at_fermi_level_per_eV_per_atom": 0.9, "unenhanced_sommerfeld_coefficient_mJ_per_K2_per_mol_of_atoms": 2.12, "density_g_per_cm3": 10.87, "volume_Å3_per_atom": 15.24, "magnetic_order": "ferromagnetic", "kind_of_order_is_decided_in_this_method": true, "net_moment_μB_per_formula_unit": 30.0, "formation_energy_with_spin_orbit_eV_per_atom": -3.564, "band_gap_with_spin_orbit_eV": 0.0, "states_at_fermi_level_with_spin_orbit_per_eV_per_atom": 0.73, "dimensions_of_bonding": 3, "is_polar": false, "nearest_neighbours_Å": {"U–O": 2.17, "Pu–O": 2.28}, "neighbours": {"U": "6 O at 2.17 Å [UO₆ octahedron, angles 81 to 99°]", "Pu": "7 O at 2.28 to 2.65 Å", "O1": "4 Pu at 2.28 to 2.41 Å", "O2": "1 U at 2.17 Å and 3 Pu (1 at 2.36, 1 at 2.41 and 1 at 2.65 Å)"}, "shortest_distances_of_other_pairs_Å": {"U–Pu": 3.74, "Pu–Pu": 3.75}, "lowest_mixture_of_other_formulas": [{"formula": "Pu7O12", "space_group": "R-3", "share_of_atoms": 0.667, "formation_energy_eV_per_atom": -3.528, "structure_is_by_analogy": true}, {"formula": "Pu2O3", "space_group": "Ia-3", "share_of_atoms": 0.175, "formation_energy_eV_per_atom": -3.435, "structure_is_from": "the Materials Project"}, {"formula": "UO2", "space_group": "Cmce", "share_of_atoms": 0.158, "formation_energy_eV_per_atom": -3.691, "structure_is_from": "our own calculations"}], "energy_above_that_mixture_meV_per_atom": -33}, "notes_on_the_results": {"notes": ["Through its 6 O, U shares edges with 6 Pu, and corners with 6 Pu. Through its 7 O, Pu shares edges with 1 U and 8 Pu, and corners with 1 U and 2 Pu.", "The formation energy is relative to α-U, distorted δ-Pu (not its usual form, antiferromagnetic in r²SCAN, unlike the real metal) and O₂ molecules.", "The relaxed crystal is itself among the listed phases, one from Alexandria.", "r²SCAN puts the filled 5f levels of uranium and plutonium too high and the empty ones too low, which can close a gap, and then makes its magnetic order unreliable. Such salts are usually insulators, so the real crystal may well have a gap.", "Spin–orbit coupling's change in the states at the Fermi level is so large that it may come from a sharp peak in the density of states, and is then unreliable."]}, "run_times": {"relaxation_and_ground_state": ["The learned potential PET-OMat, first guess at the structure, which DFT may not use (19 atoms): 9 s on 4 vCPUs (Intel Xeon).", "r²SCAN single point, 4 runs (spin-polarised): from 65 s (19 atoms, 54 k-points) to 8.8 min (38 atoms, 50 k-points, light settings) on 4 vCPUs, summing to 13 min.", "r²SCAN single point, 14 runs (spin-polarised): from 46 s (19 atoms, 100 k-points, light settings) to 25 min (76 atoms, 108 k-points) on 16 vCPUs, summing to 59 min.", "r²SCAN single point, 4 runs (spin-polarised): from 17 s (38 atoms, 50 k-points, light settings) to 2.0 min (38 atoms, 216 k-points) on one H100 GPU, summing to 2.9 min.", "r²SCAN relaxation, 2 runs (spin-polarised): 4.2 min (19 atoms, 160 k-points, 7 steps) and 2.1 h (38 atoms, 216 k-points, 8 steps) on 16 vCPUs (AMD EPYC).", "r²SCAN single point with band energies, 2 runs (19 atoms, 432 k-points, spin-polarised): 2.0 min (bands at 3 k-points) and 3.8 min (bands at 138 k-points) on 16 vCPUs (AMD EPYC).", "r²SCAN single point with density of states (19 atoms, 81 k-points, 648-point k-mesh for the density of states, spin-polarised): 57 s on 16 vCPUs (AMD EPYC).", "r²SCAN+SOC single point with density of states (19 atoms, 81 k-points, 648-point k-mesh for the density of states): 5.7 min on 16 vCPUs (AMD EPYC).", "Together these used 55 vCPU-hours and 2.9 min of an H100."]}}